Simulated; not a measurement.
{"material": "amorphous Sr₀.₆Si₀.₄O₁.₄ on GaN", "family": "amorphous insulators on GaN and silicon carbide", "design": {"channel": "GaN", "host": "Sr", "guest": "Si", "share": 0.4, "nitrogen": 0}, "what": "one periodic stack of amorphous Sr₀.₆Si₀.₄O₁.₄ and GaN(0001), with two interfaces", "formula": "Ga120Sr28H18N120O75Si19", "method": "Quenched from the melt with the learned potential PET-MAD, and partly relaxed in r²SCAN with the channel's inner planes held. The barriers use this stack's line-up, HSE06 edges for the channel, and dielectric-dependent PBE0 edges for the vibrating glass. The channel is two mirrored halves, whose backs are capped with hydrogen and face each other across a gap.", "check_against_measurements": {"summary": "Barriers for holes were compared with 18 photoemission values from three groups, mostly of simple oxides on GaN. A change of insulator within one group's values was 0.63 eV off, against 1.03 eV for predicting no change, but among the metal oxides alone it was hardly better than predicting no change. Barriers for electrons failed the same check (1.6 eV off, no better than no change), and oxynitrides, the interface's own dipole and the other properties are unchecked.", "properties": {"barrier for holes": {"bar": "missed, with an error in a change of 0.63 eV, where 0.5 was allowed and predicting no change gives 1.03", "least_change_taken_as_resolved": "0.65 eV"}}, "failed": {"barrier for electrons": "an error in a change of 1.63 eV, against a bar of 0.50 and 1.60 for predicting no change"}}, "known_limit": "Against 12 measured cases on GaN and SiC, ten of this method's conduction edges were within about 0.8 eV, as often high as low. MgO's was about 3 eV too low, and that of an oxide of Al and Ti 1.5 eV too high. So a change in the barrier for electrons between insulators was no better than predicting none.", "caveats": ["By our own rule, a cell is partly crystallised if its cations' strongest Bragg peak is over half a perfect crystal's. Glassy ones have 0.15 to 0.4 of it, and some lie between.", "The hybrid's gaps of these glasses can miss those of real films by about 2 eV either way. Silica's is 9.9 eV against a measured 8.9 (Afanas'ev and Stesmans, 2000), and MgO's barriers on GaN are 2.3 eV for holes and 0.1 for electrons, against a measured 1.2 and 2.8 (Supardan and colleagues, 2019)."], "quench_ps": 13.8, "partly_crystallised": false, "strongest_bragg_peak_of_the_cations": 0.154, "barriers_ev": {"electrons": 2.562, "holes": 0.648}, "r2scan_gap_at_one_k_point_ev": 1.105, "largest_force_left_ev_angstrom": 0.064, "structure_from_learned_potential": {"lattice_angstrom": [[9.567, 5.524, 0.0], [-9.567, 5.524, 0.0], [0.0, 0.0, 49.472]], "sites_fractional": [["Ga", 0.0099, 0.502, 0.5645], ["Ga", 0.17, 0.8343, 0.5674], ["Ga", 0.0035, 1.0, 0.5653], ["Ga", 0.1667, 0.3303, 0.5687], ["Ga", 0.3451, 0.674, 0.5707], ["Ga", 0.3357, 0.1683, 0.5668], ["Ga", 0.5087, 0.5015, 0.5715], ["Ga", 0.6713, 0.8386, 0.5674], ["Ga", 0.4975, 0.0027, 0.5652], ["Ga", 0.6792, 0.3403, 0.5693], ["Ga", 0.8396, 0.6641, 0.5668], ["Ga", 0.8362, 0.1675, 0.5648], ["N", 0.179, 0.6717, 0.5548], ["N", 0.3318, 0.0015, 0.5525], ["N", 0.1701, 0.1693, 0.5539], ["N", 0.3379, 0.5005, 0.558], ["N", 0.5035, 0.8366, 0.5544], ["N", 0.5082, 0.3363, 0.5562], ["N", 0.6715, 0.6684, 0.5559], ["N", 0.8359, 0.0001, 0.553], ["N", 0.6693, 0.1699, 0.5547], ["N", 0.8399, 0.5005, 0.5529], ["N", 0.003, 0.833, 0.5542], ["N", 0.0055, 0.3331, 0.5532], ["Ga", 0.1697, 0.6684, 0.515], ["Ga", 0.3325, 0.0002, 0.514], ["Ga", 0.1674, 0.1675, 0.5145], ["Ga", 0.3343, 0.5003, 0.5163], ["Ga", 0.4999, 0.8331, 0.5149], ["Ga", 0.5017, 0.3343, 0.5158], ["Ga", 0.6669, 0.6665, 0.5156], ["Ga", 0.833, 0.9993, 0.514], ["Ga", 0.6668, 0.1678, 0.5148], ["Ga", 0.8334, 0.4996, 0.5142], ["Ga", 0.0005, 0.833, 0.5146], ["Ga", 0.0013, 0.3332, 0.5141], ["N", 0.0, 0.5, 0.5017], ["N", 0.1667, 0.8333, 0.5017], ["N", 0.0, 0.0, 0.5017], ["N", 0.1667, 0.3333, 0.5017], ["N", 0.3333, 0.6667, 0.5017], ["N", 0.3333, 0.1667, 0.5017], ["N", 0.5, 0.5, 0.5017], ["N", 0.6667, 0.8333, 0.5017], ["N", 0.5, 0.0, 0.5017], ["N", 0.6667, 0.3333, 0.5017], ["N", 0.8333, 0.6667, 0.5017], ["N", 0.8333, 0.1667, 0.5017], ["Ga", 0.0, 0.5, 0.4621], ["Ga", 0.1667, 0.8333, 0.4621], ["Ga", 0.0, 0.0, 0.4621], ["Ga", 0.1667, 0.3333, 0.4621], ["Ga", 0.3333, 0.6667, 0.4621], ["Ga", 0.3333, 0.1667, 0.4621], ["Ga", 0.5, 0.5, 0.4621], ["Ga", 0.6667, 0.8333, 0.4621], ["Ga", 0.5, 0.0, 0.4621], ["Ga", 0.6667, 0.3333, 0.4621], ["Ga", 0.8333, 0.6667, 0.4621], ["Ga", 0.8333, 0.1667, 0.4621], ["N", 0.1667, 0.6667, 0.4492], ["N", 0.3333, 1.0, 0.4492], ["N", 0.1667, 0.1667, 0.4492], ["N", 0.3333, 0.5, 0.4492], ["N", 0.5, 0.8333, 0.4492], ["N", 0.5, 0.3333, 0.4492], ["N", 0.6667, 0.6667, 0.4492], ["N", 0.8333, 1.0, 0.4492], ["N", 0.6667, 0.1667, 0.4492], ["N", 0.8333, 0.5, 0.4492], ["N", 0.0, 0.8333, 0.4492], ["N", 1.0, 0.3333, 0.4492], ["Ga", 0.1667, 0.6667, 0.4096], ["Ga", 0.3333, 1.0, 0.4096], ["Ga", 0.1667, 0.1667, 0.4096], ["Ga", 0.3333, 0.5, 0.4096], ["Ga", 0.5, 0.8333, 0.4096], ["Ga", 0.5, 0.3333, 0.4096], ["Ga", 0.6667, 0.6667, 0.4096], ["Ga", 0.8333, 1.0, 0.4096], ["Ga", 0.6667, 0.1667, 0.4096], ["Ga", 0.8333, 0.5, 0.4096], ["Ga", 0.0, 0.8333, 0.4096], ["Ga", 1.0, 0.3333, 0.4096], ["N", 0.0, 0.5, 0.3967], ["N", 0.1667, 0.8333, 0.3967], ["N", 0.0, 0.0, 0.3967], ["N", 0.1667, 0.3333, 0.3967], ["N", 0.3333, 0.6667, 0.3967], ["N", 0.3333, 0.1667, 0.3967], ["N", 0.5, 0.5, 0.3967], ["N", 0.6667, 0.8333, 0.3967], ["N", 0.5, 0.0, 0.3967], ["N", 0.6667, 0.3333, 0.3967], ["N", 0.8333, 0.6667, 0.3967], ["N", 0.8333, 0.1667, 0.3967], ["Ga", 0.0, 0.5, 0.3572], ["Ga", 0.1667, 0.8333, 0.3572], ["Ga", 0.0, 0.0, 0.3572], ["Ga", 0.1667, 0.3333, 0.3572], ["Ga", 0.3333, 0.6667, 0.3572], ["Ga", 0.3333, 0.1667, 0.3572], ["Ga", 0.5, 0.5, 0.3572], ["Ga", 0.6667, 0.8333, 0.3572], ["Ga", 0.5, 0.0, 0.3572], ["Ga", 0.6667, 0.3333, 0.3572], ["Ga", 0.8333, 0.6667, 0.3572], ["Ga", 0.8333, 0.1667, 0.3572], ["N", 0.1667, 0.6667, 0.3442], ["N", 0.3333, 1.0, 0.3442], ["N", 0.1667, 0.1667, 0.3442], ["N", 0.3333, 0.5, 0.3442], ["N", 0.5, 0.8333, 0.3442], ["N", 0.5, 0.3333, 0.3442], ["N", 0.6667, 0.6667, 0.3442], ["N", 0.8333, 1.0, 0.3442], ["N", 0.6667, 0.1667, 0.3442], ["N", 0.8333, 0.5, 0.3442], ["N", 0.0, 0.8333, 0.3442], ["N", 1.0, 0.3333, 0.3442], ["H", 0.3333, 1.0, 0.3236], ["H", 0.1667, 0.1667, 0.3236], ["H", 0.3333, 0.5, 0.3236], ["H", 0.5, 0.8333, 0.3236], ["H", 0.6667, 0.6667, 0.3236], ["H", 0.6667, 0.1667, 0.3236], ["H", 0.8333, 0.5, 0.3236], ["H", 0.0, 0.8333, 0.3236], ["H", 1.0, 0.3333, 0.3236], ["Ga", 0.0083, 0.5052, 0.9983], ["Ga", 0.1635, 0.8364, 0.997], ["Ga", 0.9986, 0.9988, 0.0025], ["Ga", 0.1583, 0.3324, 0.0016], ["Ga", 0.3397, 0.6689, 0.998], ["Ga", 0.3253, 0.1652, 0.9996], ["Ga", 0.4952, 0.498, 0.0068], ["Ga", 0.6649, 0.8345, 0.0083], ["Ga", 0.493, 0.0006, 0.9985], ["Ga", 0.6716, 0.3331, 0.9995], ["Ga", 0.832, 0.6614, 0.9983], ["Ga", 0.8235, 0.1585, 0.9978], ["N", 0.1752, 0.6739, 0.012], ["N", 0.327, 0.0022, 0.0127], ["N", 0.1641, 0.1683, 0.0145], ["N", 0.3289, 0.4981, 0.0135], ["N", 0.4993, 0.8358, 0.0138], ["N", 0.4997, 0.332, 0.0116], ["N", 0.6651, 0.6648, 0.0129], ["N", 0.8325, 0.9991, 0.0143], ["N", 0.6607, 0.1645, 0.0127], ["N", 0.8365, 0.5008, 0.0124], ["N", 0.9924, 0.828, 0.0126], ["N", 0.991, 0.329, 0.0127], ["Ga", 0.1676, 0.6682, 0.0513], ["Ga", 0.3319, 0.9994, 0.0518], ["Ga", 0.1672, 0.1673, 0.0531], ["Ga", 0.3306, 0.5002, 0.0534], ["Ga", 0.4971, 0.8339, 0.0532], ["Ga", 0.5, 0.3303, 0.0528], ["Ga", 0.6688, 0.6664, 0.054], ["Ga", 0.8356, 0.0029, 0.0537], ["Ga", 0.6659, 0.1658, 0.0519], ["Ga", 0.8348, 0.5, 0.0519], ["Ga", 1.0, 0.8321, 0.0521], ["Ga", 0.9977, 0.3329, 0.0519], ["N", 0.0, 0.5, 0.0654], ["N", 0.1667, 0.8333, 0.0654], ["N", 0.0, 0.0, 0.0654], ["N", 0.1667, 0.3333, 0.0654], ["N", 0.3333, 0.6667, 0.0654], ["N", 0.3333, 0.1667, 0.0654], ["N", 0.5, 0.5, 0.0654], ["N", 0.6667, 0.8333, 0.0654], ["N", 0.5, 0.0, 0.0654], ["N", 0.6667, 0.3333, 0.0654], ["N", 0.8333, 0.6667, 0.0654], ["N", 0.8333, 0.1667, 0.0654], ["Ga", 0.0, 0.5, 0.105], ["Ga", 0.1667, 0.8333, 0.105], ["Ga", 0.0, 0.0, 0.105], ["Ga", 0.1667, 0.3333, 0.105], ["Ga", 0.3333, 0.6667, 0.105], ["Ga", 0.3333, 0.1667, 0.105], ["Ga", 0.5, 0.5, 0.105], ["Ga", 0.6667, 0.8333, 0.105], ["Ga", 0.5, 0.0, 0.105], ["Ga", 0.6667, 0.3333, 0.105], ["Ga", 0.8333, 0.6667, 0.105], ["Ga", 0.8333, 0.1667, 0.105], ["N", 0.1667, 0.6667, 0.1179], ["N", 0.3333, 1.0, 0.1179], ["N", 0.1667, 0.1667, 0.1179], ["N", 0.3333, 0.5, 0.1179], ["N", 0.5, 0.8333, 0.1179], ["N", 0.5, 0.3333, 0.1179], ["N", 0.6667, 0.6667, 0.1179], ["N", 0.8333, 1.0, 0.1179], ["N", 0.6667, 0.1667, 0.1179], ["N", 0.8333, 0.5, 0.1179], ["N", 0.0, 0.8333, 0.1179], ["N", 1.0, 0.3333, 0.1179], ["Ga", 0.1667, 0.6667, 0.1575], ["Ga", 0.3333, 1.0, 0.1575], ["Ga", 0.1667, 0.1667, 0.1575], ["Ga", 0.3333, 0.5, 0.1575], ["Ga", 0.5, 0.8333, 0.1575], ["Ga", 0.5, 0.3333, 0.1575], ["Ga", 0.6667, 0.6667, 0.1575], ["Ga", 0.8333, 1.0, 0.1575], ["Ga", 0.6667, 0.1667, 0.1575], ["Ga", 0.8333, 0.5, 0.1575], ["Ga", 0.0, 0.8333, 0.1575], ["Ga", 1.0, 0.3333, 0.1575], ["N", 0.0, 0.5, 0.1704], ["N", 0.1667, 0.8333, 0.1704], ["N", 0.0, 0.0, 0.1704], ["N", 0.1667, 0.3333, 0.1704], ["N", 0.3333, 0.6667, 0.1704], ["N", 0.3333, 0.1667, 0.1704], ["N", 0.5, 0.5, 0.1704], ["N", 0.6667, 0.8333, 0.1704], ["N", 0.5, 0.0, 0.1704], ["N", 0.6667, 0.3333, 0.1704], ["N", 0.8333, 0.6667, 0.1704], ["N", 0.8333, 0.1667, 0.1704], ["Ga", 0.0, 0.5, 0.21], ["Ga", 0.1667, 0.8333, 0.21], ["Ga", 0.0, 0.0, 0.21], ["Ga", 0.1667, 0.3333, 0.21], ["Ga", 0.3333, 0.6667, 0.21], ["Ga", 0.3333, 0.1667, 0.21], ["Ga", 0.5, 0.5, 0.21], ["Ga", 0.6667, 0.8333, 0.21], ["Ga", 0.5, 0.0, 0.21], ["Ga", 0.6667, 0.3333, 0.21], ["Ga", 0.8333, 0.6667, 0.21], ["Ga", 0.8333, 0.1667, 0.21], ["N", 0.1667, 0.6667, 0.2229], ["N", 0.3333, 1.0, 0.2229], ["N", 0.1667, 0.1667, 0.2229], ["N", 0.3333, 0.5, 0.2229], ["N", 0.5, 0.8333, 0.2229], ["N", 0.5, 0.3333, 0.2229], ["N", 0.6667, 0.6667, 0.2229], ["N", 0.8333, 1.0, 0.2229], ["N", 0.6667, 0.1667, 0.2229], ["N", 0.8333, 0.5, 0.2229], ["N", 0.0, 0.8333, 0.2229], ["N", 1.0, 0.3333, 0.2229], ["H", 0.3333, 1.0, 0.2435], ["H", 0.1667, 0.1667, 0.2435], ["H", 0.3333, 0.5, 0.2435], ["H", 0.5, 0.8333, 0.2435], ["H", 0.6667, 0.6667, 0.2435], ["H", 0.6667, 0.1667, 0.2435], ["H", 0.8333, 0.5, 0.2435], ["H", 0.0, 0.8333, 0.2435], ["H", 1.0, 0.3333, 0.2435], ["O", 0.3159, 0.1419, 0.6036], ["Sr", 0.7936, 0.429, 0.6842], ["O", 0.0662, 0.6226, 0.8964], ["O", 0.8038, 0.9813, 0.6908], ["O", 0.0125, 0.0297, 0.9658], ["O", 0.4504, 0.6619, 0.8143], ["Si", 0.9958, 0.3359, 0.7957], ["O", 0.3353, 0.2297, 0.791], ["O", 0.0868, 0.1114, 0.8709], ["O", 0.3946, 0.6658, 0.9633], ["Si", 0.0033, 0.1347, 0.8965], ["O", 0.4608, 0.9296, 0.906], ["Sr", 0.4991, 0.7814, 0.7636], ["O", 0.3036, 0.7748, 0.7952], ["O", 0.8538, 0.8121, 0.7511], ["Si", 0.3323, 0.7119, 0.7092], ["Si", 0.526, 0.5198, 0.6399], ["O", 0.5761, 0.6909, 0.6444], ["Si", 0.1448, 0.171, 0.9541], ["Sr", 0.9455, 0.8689, 0.8495], ["Sr", 0.6001, 0.5385, 0.8799], ["O", 0.5409, 0.9032, 0.6469], ["O", 0.6645, 0.6926, 0.7891], ["O", 0.5452, 0.5038, 0.6076], ["O", 0.943, 0.4338, 0.8099], ["O", 0.2341, 0.6071, 0.685], ["O", 0.1246, 0.2883, 0.6066], ["O", 0.3301, 0.0188, 0.6463], ["O", 0.6234, 0.0547, 0.7519], ["Si", 0.3881, 0.1684, 0.7191], ["Sr", 0.5941, 0.8907, 0.9395], ["O", 0.1575, 0.3173, 0.964], ["O", 0.743, 0.3692, 0.6059], ["O", 0.8199, 0.4936, 0.9201], ["Sr", 0.9328, 0.0278, 0.7861], ["O", 0.4424, 0.8793, 0.8399], ["Sr", 0.4331, 0.1125, 0.9296], ["Si", 0.2855, 0.1964, 0.7601], ["Si", 0.9038, 0.5786, 0.8918], ["O", 0.8059, 0.2084, 0.6731], ["O", 0.133, 0.8395, 0.9613], ["O", 0.8735, 0.6456, 0.6032], ["Si", 0.8993, 0.1328, 0.6767], ["O", 0.565, 0.4461, 0.9301], ["Sr", 0.374, 0.0278, 0.8038], ["O", 0.8277, 0.4746, 0.8665], ["O", 0.8652, 0.2163, 0.7765], ["O", 0.3651, 0.4315, 0.649], ["Sr", 0.9832, 0.8626, 0.929], ["Sr", 0.663, 0.1406, 0.6313], ["O", 0.9346, 0.5368, 0.6464], ["Si", 0.3529, 0.7345, 0.823], ["Sr", 0.7255, 0.4198, 0.8189], ["Sr", 0.1017, 0.3967, 0.7256], ["O", 0.5459, 0.2171, 0.7101], ["O", 0.2646, 0.1007, 0.6975], ["Si", 0.5991, 0.6625, 0.8196], ["O", 0.4697, 0.0195, 0.6014], ["Si", 0.2421, 0.1124, 0.8722], ["O", 0.7863, 0.1154, 0.9628], ["O", 0.0216, 0.5082, 0.6014], ["Si", 0.5354, 0.7923, 0.6258], ["Sr", 0.6096, 0.8825, 0.8738], ["O", 0.688, 0.9681, 0.7962], ["Si", 0.7103, 0.4838, 0.944], ["Sr", 0.2957, 0.3707, 0.8213], ["Sr", 0.1663, 0.8109, 0.6718], ["Sr", 0.2703, 0.8392, 0.8739], ["Sr", 0.0232, 0.4261, 0.8559], ["O", 0.9315, 0.812, 0.802], ["O", 0.1244, 0.1492, 0.7552], ["O", 0.3256, 0.075, 0.7489], ["Sr", 0.0183, 0.986, 0.7147], ["O", 0.4542, 0.9684, 0.9634], ["O", 0.6374, 0.5128, 0.6604], ["O", 0.2938, 0.1798, 0.9622], ["O", 0.365, 0.2735, 0.8714], ["Sr", 0.7008, 0.3354, 0.7499], ["O", 0.1907, 0.8586, 0.6044], ["Si", 0.8898, 0.5145, 0.6152], ["O", 0.3864, 0.6921, 0.6089], ["O", 0.0466, 0.517, 0.963], ["Sr", 0.5857, 0.008, 0.7007], ["O", 0.9905, 0.2721, 0.8943], ["O", 0.6938, 0.765, 0.8436], ["O", 0.1264, 0.4273, 0.7765], ["O", 0.8497, 0.1605, 0.6021], ["O", 0.4988, 0.7521, 0.7122], ["O", 0.784, 0.6309, 0.9615], ["O", 0.912, 0.4523, 0.7272], ["O", 0.6307, 0.189, 0.7969], ["Sr", 0.6826, 0.7239, 0.6928], ["Sr", 0.3767, 0.4924, 0.9314], ["Si", 0.9781, 0.1447, 0.6135], ["O", 0.5561, 0.5057, 0.8295], ["Sr", 0.2264, 0.7197, 0.9396], ["O", 0.0341, 0.2547, 0.8189], ["O", 0.3904, 0.3058, 0.7361], ["O", 0.0471, 0.2148, 0.6921], ["O", 0.2665, 0.642, 0.7386], ["O", 0.8812, 0.7122, 0.889], ["Sr", 0.9052, 0.3231, 0.9367], ["Si", 0.6937, 0.0996, 0.7815], ["Si", 0.8203, 0.7173, 0.7781], ["O", 0.6665, 0.8571, 0.6043], ["O", 0.1172, 0.1641, 0.9219], ["O", 0.955, 0.1122, 0.6458], ["O", 0.336, 0.8601, 0.7059], ["O", 0.9857, 0.0094, 0.6026], ["O", 0.6873, 0.3489, 0.9621], ["Si", 0.3251, 0.0055, 0.6142], ["O", 0.2271, 0.0129, 0.8462], ["O", 0.231, 0.0164, 0.8986], ["Sr", 0.2464, 0.1889, 0.6538], ["O", 0.8595, 0.9892, 0.9009], ["Sr", 0.8528, 0.8022, 0.6344], ["Sr", 0.1926, 0.5082, 0.6395], ["Sr", 0.0766, 0.622, 0.7672], ["O", 0.2353, 0.6217, 0.8431], ["O", 0.9447, 0.8115, 0.6788], ["O", 0.524, 0.6787, 0.9035], ["O", 0.8056, 0.5642, 0.7764]]}, "structure_after_r2scan": {"lattice_angstrom": [[9.567, 5.524, 0.0], [-9.567, 5.524, 0.0], [0.0, 0.0, 49.472]], "sites_fractional": [["Ga", 0.0084, 0.5013, 0.5645], ["Ga", 0.1696, 0.8337, 0.5673], ["Ga", 0.002, 0.999, 0.5656], ["Ga", 0.1641, 0.3284, 0.5687], ["Ga", 0.343, 0.6731, 0.5705], ["Ga", 0.3343, 0.1672, 0.5668], ["Ga", 0.5074, 0.501, 0.5715], ["Ga", 0.6696, 0.837, 0.5674], ["Ga", 0.4969, 0.0028, 0.5651], ["Ga", 0.6779, 0.3398, 0.569], ["Ga", 0.8388, 0.6639, 0.5669], ["Ga", 0.8342, 0.1665, 0.5646], ["N", 0.1775, 0.6707, 0.5546], ["N", 0.3311, 0.001, 0.5523], ["N", 0.1685, 0.1682, 0.5539], ["N", 0.336, 0.4993, 0.558], ["N", 0.5025, 0.8363, 0.5544], ["N", 0.5067, 0.3357, 0.5562], ["N", 0.6705, 0.6675, 0.5557], ["N", 0.8345, 0.999, 0.553], ["N", 0.6683, 0.1698, 0.5544], ["N", 0.8392, 0.5005, 0.5528], ["N", 0.0025, 0.8328, 0.5543], ["N", 0.0038, 0.3323, 0.5532], ["Ga", 0.1695, 0.6683, 0.5151], ["Ga", 0.3325, 0.0001, 0.514], ["Ga", 0.1672, 0.1674, 0.5147], ["Ga", 0.334, 0.5, 0.5165], ["Ga", 0.4998, 0.8331, 0.515], ["Ga", 0.5015, 0.3343, 0.516], ["Ga", 0.6669, 0.6664, 0.5157], ["Ga", 0.8329, 0.9991, 0.5142], ["Ga", 0.6667, 0.1678, 0.5148], ["Ga", 0.8334, 0.4997, 0.5142], ["Ga", 0.0004, 0.833, 0.5148], ["Ga", 0.0011, 0.3332, 0.5142], ["N", 0.0, 0.5, 0.5017], ["N", 0.1667, 0.8333, 0.5017], ["N", 0.0, 0.0, 0.5017], ["N", 0.1667, 0.3333, 0.5017], ["N", 0.3333, 0.6667, 0.5017], ["N", 0.3333, 0.1667, 0.5017], ["N", 0.5, 0.5, 0.5017], ["N", 0.6667, 0.8333, 0.5017], ["N", 0.5, 0.0, 0.5017], ["N", 0.6667, 0.3333, 0.5017], ["N", 0.8333, 0.6667, 0.5017], ["N", 0.8333, 0.1667, 0.5017], ["Ga", 0.0, 0.5, 0.4621], ["Ga", 0.1667, 0.8333, 0.4621], ["Ga", 0.0, 0.0, 0.4621], ["Ga", 0.1667, 0.3333, 0.4621], ["Ga", 0.3333, 0.6667, 0.4621], ["Ga", 0.3333, 0.1667, 0.4621], ["Ga", 0.5, 0.5, 0.4621], ["Ga", 0.6667, 0.8333, 0.4621], ["Ga", 0.5, 0.0, 0.4621], ["Ga", 0.6667, 0.3333, 0.4621], ["Ga", 0.8333, 0.6667, 0.4621], ["Ga", 0.8333, 0.1667, 0.4621], ["N", 0.1667, 0.6667, 0.4492], ["N", 0.3333, 1.0, 0.4492], ["N", 0.1667, 0.1667, 0.4492], ["N", 0.3333, 0.5, 0.4492], ["N", 0.5, 0.8333, 0.4492], ["N", 0.5, 0.3333, 0.4492], ["N", 0.6667, 0.6667, 0.4492], ["N", 0.8333, 1.0, 0.4492], ["N", 0.6667, 0.1667, 0.4492], ["N", 0.8333, 0.5, 0.4492], ["N", 0.0, 0.8333, 0.4492], ["N", 1.0, 0.3333, 0.4492], ["Ga", 0.1667, 0.6667, 0.4096], ["Ga", 0.3333, 1.0, 0.4096], ["Ga", 0.1667, 0.1667, 0.4096], ["Ga", 0.3333, 0.5, 0.4096], ["Ga", 0.5, 0.8333, 0.4096], ["Ga", 0.5, 0.3333, 0.4096], ["Ga", 0.6667, 0.6667, 0.4096], ["Ga", 0.8333, 1.0, 0.4096], ["Ga", 0.6667, 0.1667, 0.4096], ["Ga", 0.8333, 0.5, 0.4096], ["Ga", 0.0, 0.8333, 0.4096], ["Ga", 1.0, 0.3333, 0.4096], ["N", 0.0, 0.5, 0.3967], ["N", 0.1667, 0.8333, 0.3967], ["N", 0.0, 0.0, 0.3967], ["N", 0.1667, 0.3333, 0.3967], ["N", 0.3333, 0.6667, 0.3967], ["N", 0.3333, 0.1667, 0.3967], ["N", 0.5, 0.5, 0.3967], ["N", 0.6667, 0.8333, 0.3967], ["N", 0.5, 0.0, 0.3967], ["N", 0.6667, 0.3333, 0.3967], ["N", 0.8333, 0.6667, 0.3967], ["N", 0.8333, 0.1667, 0.3967], ["Ga", 0.0, 0.5, 0.3572], ["Ga", 0.1667, 0.8333, 0.3572], ["Ga", 0.0, 0.0, 0.3572], ["Ga", 0.1667, 0.3333, 0.3572], ["Ga", 0.3333, 0.6667, 0.3572], ["Ga", 0.3333, 0.1667, 0.3572], ["Ga", 0.5, 0.5, 0.3572], ["Ga", 0.6667, 0.8333, 0.3572], ["Ga", 0.5, 0.0, 0.3572], ["Ga", 0.6667, 0.3333, 0.3572], ["Ga", 0.8333, 0.6667, 0.3572], ["Ga", 0.8333, 0.1667, 0.3572], ["N", 0.1667, 0.6667, 0.3442], ["N", 0.3333, 1.0, 0.3442], ["N", 0.1667, 0.1667, 0.3442], ["N", 0.3333, 0.5, 0.3442], ["N", 0.5, 0.8333, 0.3442], ["N", 0.5, 0.3333, 0.3442], ["N", 0.6667, 0.6667, 0.3442], ["N", 0.8333, 1.0, 0.3442], ["N", 0.6667, 0.1667, 0.3442], ["N", 0.8333, 0.5, 0.3442], ["N", 0.0, 0.8333, 0.3442], ["N", 1.0, 0.3333, 0.3442], ["H", 0.3333, 1.0, 0.3236], ["H", 0.1667, 0.1667, 0.3236], ["H", 0.3333, 0.5, 0.3236], ["H", 0.5, 0.8333, 0.3236], ["H", 0.6667, 0.6667, 0.3236], ["H", 0.6667, 0.1667, 0.3236], ["H", 0.8333, 0.5, 0.3236], ["H", 0.0, 0.8333, 0.3236], ["H", 1.0, 0.3333, 0.3236], ["Ga", 0.0046, 0.5013, 0.9977], ["Ga", 0.1616, 0.8354, 0.9973], ["Ga", 0.9977, 0.9985, 0.0022], ["Ga", 0.1582, 0.3317, 0.0012], ["Ga", 0.3393, 0.668, 0.9979], ["Ga", 0.3246, 0.1644, 0.9991], ["Ga", 0.4948, 0.4982, 0.0061], ["Ga", 0.6644, 0.8351, 0.0073], ["Ga", 0.4922, 0.9994, 0.9971], ["Ga", 0.6691, 0.3324, 0.9989], ["Ga", 0.832, 0.6609, 0.9977], ["Ga", 0.8228, 0.1589, 0.9977], ["N", 0.1723, 0.671, 0.0115], ["N", 0.3268, 0.0014, 0.0123], ["N", 0.164, 0.1678, 0.0143], ["N", 0.3283, 0.4974, 0.0135], ["N", 0.4985, 0.8356, 0.0134], ["N", 0.4981, 0.3315, 0.0116], ["N", 0.6653, 0.6653, 0.0125], ["N", 0.832, 0.9993, 0.0142], ["N", 0.659, 0.1642, 0.0124], ["N", 0.8344, 0.4995, 0.0121], ["N", 0.9911, 0.8277, 0.0127], ["N", 0.9913, 0.3283, 0.0126], ["Ga", 0.1671, 0.6677, 0.051], ["Ga", 0.3321, 0.9995, 0.0515], ["Ga", 0.1672, 0.1673, 0.0529], ["Ga", 0.3305, 0.5, 0.0532], ["Ga", 0.4972, 0.8342, 0.0529], ["Ga", 0.4998, 0.3303, 0.0525], ["Ga", 0.6688, 0.6667, 0.0536], ["Ga", 0.8353, 0.0027, 0.0534], ["Ga", 0.6654, 0.1657, 0.0515], ["Ga", 0.8345, 0.4999, 0.0516], ["Ga", 0.9995, 0.832, 0.052], ["Ga", 0.9978, 0.3328, 0.0518], ["N", 0.0, 0.5, 0.0654], ["N", 0.1667, 0.8333, 0.0654], ["N", 0.0, 0.0, 0.0654], ["N", 0.1667, 0.3333, 0.0654], ["N", 0.3333, 0.6667, 0.0654], ["N", 0.3333, 0.1667, 0.0654], ["N", 0.5, 0.5, 0.0654], ["N", 0.6667, 0.8333, 0.0654], ["N", 0.5, 0.0, 0.0654], ["N", 0.6667, 0.3333, 0.0654], ["N", 0.8333, 0.6667, 0.0654], ["N", 0.8333, 0.1667, 0.0654], ["Ga", 0.0, 0.5, 0.105], ["Ga", 0.1667, 0.8333, 0.105], ["Ga", 0.0, 0.0, 0.105], ["Ga", 0.1667, 0.3333, 0.105], ["Ga", 0.3333, 0.6667, 0.105], ["Ga", 0.3333, 0.1667, 0.105], ["Ga", 0.5, 0.5, 0.105], ["Ga", 0.6667, 0.8333, 0.105], ["Ga", 0.5, 0.0, 0.105], ["Ga", 0.6667, 0.3333, 0.105], ["Ga", 0.8333, 0.6667, 0.105], ["Ga", 0.8333, 0.1667, 0.105], ["N", 0.1667, 0.6667, 0.1179], ["N", 0.3333, 1.0, 0.1179], ["N", 0.1667, 0.1667, 0.1179], ["N", 0.3333, 0.5, 0.1179], ["N", 0.5, 0.8333, 0.1179], ["N", 0.5, 0.3333, 0.1179], ["N", 0.6667, 0.6667, 0.1179], ["N", 0.8333, 1.0, 0.1179], ["N", 0.6667, 0.1667, 0.1179], ["N", 0.8333, 0.5, 0.1179], ["N", 0.0, 0.8333, 0.1179], ["N", 1.0, 0.3333, 0.1179], ["Ga", 0.1667, 0.6667, 0.1575], ["Ga", 0.3333, 1.0, 0.1575], ["Ga", 0.1667, 0.1667, 0.1575], ["Ga", 0.3333, 0.5, 0.1575], ["Ga", 0.5, 0.8333, 0.1575], ["Ga", 0.5, 0.3333, 0.1575], ["Ga", 0.6667, 0.6667, 0.1575], ["Ga", 0.8333, 1.0, 0.1575], ["Ga", 0.6667, 0.1667, 0.1575], ["Ga", 0.8333, 0.5, 0.1575], ["Ga", 0.0, 0.8333, 0.1575], ["Ga", 1.0, 0.3333, 0.1575], ["N", 0.0, 0.5, 0.1704], ["N", 0.1667, 0.8333, 0.1704], ["N", 0.0, 0.0, 0.1704], ["N", 0.1667, 0.3333, 0.1704], ["N", 0.3333, 0.6667, 0.1704], ["N", 0.3333, 0.1667, 0.1704], ["N", 0.5, 0.5, 0.1704], ["N", 0.6667, 0.8333, 0.1704], ["N", 0.5, 0.0, 0.1704], ["N", 0.6667, 0.3333, 0.1704], ["N", 0.8333, 0.6667, 0.1704], ["N", 0.8333, 0.1667, 0.1704], ["Ga", 0.0, 0.5, 0.21], ["Ga", 0.1667, 0.8333, 0.21], ["Ga", 0.0, 0.0, 0.21], ["Ga", 0.1667, 0.3333, 0.21], ["Ga", 0.3333, 0.6667, 0.21], ["Ga", 0.3333, 0.1667, 0.21], ["Ga", 0.5, 0.5, 0.21], ["Ga", 0.6667, 0.8333, 0.21], ["Ga", 0.5, 0.0, 0.21], ["Ga", 0.6667, 0.3333, 0.21], ["Ga", 0.8333, 0.6667, 0.21], ["Ga", 0.8333, 0.1667, 0.21], ["N", 0.1667, 0.6667, 0.2229], ["N", 0.3333, 1.0, 0.2229], ["N", 0.1667, 0.1667, 0.2229], ["N", 0.3333, 0.5, 0.2229], ["N", 0.5, 0.8333, 0.2229], ["N", 0.5, 0.3333, 0.2229], ["N", 0.6667, 0.6667, 0.2229], ["N", 0.8333, 1.0, 0.2229], ["N", 0.6667, 0.1667, 0.2229], ["N", 0.8333, 0.5, 0.2229], ["N", 0.0, 0.8333, 0.2229], ["N", 1.0, 0.3333, 0.2229], ["H", 0.3333, 1.0, 0.2435], ["H", 0.1667, 0.1667, 0.2435], ["H", 0.3333, 0.5, 0.2435], ["H", 0.5, 0.8333, 0.2435], ["H", 0.6667, 0.6667, 0.2435], ["H", 0.6667, 0.1667, 0.2435], ["H", 0.8333, 0.5, 0.2435], ["H", 0.0, 0.8333, 0.2435], ["H", 1.0, 0.3333, 0.2435], ["O", 0.3101, 0.1384, 0.6034], ["Sr", 0.7911, 0.4304, 0.6847], ["O", 0.0602, 0.6297, 0.8974], ["O", 0.7925, 0.9725, 0.6901], ["O", 0.0122, 0.0286, 0.9656], ["O", 0.4415, 0.656, 0.8152], ["Si", 0.9836, 0.3271, 0.7951], ["O", 0.3161, 0.2117, 0.7921], ["O", 0.0547, 0.0678, 0.8728], ["O", 0.3875, 0.6616, 0.963], ["Si", 0.9919, 0.125, 0.8972], ["O", 0.501, 0.9738, 0.902], ["Sr", 0.483, 0.7687, 0.7631], ["O", 0.293, 0.7641, 0.7948], ["O", 0.8234, 0.7878, 0.7475], ["Si", 0.3192, 0.7027, 0.7083], ["Si", 0.5194, 0.5152, 0.64], ["O", 0.5595, 0.6829, 0.6453], ["Si", 0.1442, 0.1695, 0.9536], ["Sr", 0.9451, 0.8321, 0.8459], ["Sr", 0.6036, 0.5615, 0.8796], ["O", 0.5393, 0.9049, 0.6458], ["O", 0.65, 0.6833, 0.7883], ["O", 0.5448, 0.5068, 0.6075], ["O", 0.9298, 0.4254, 0.809], ["O", 0.2236, 0.5922, 0.6846], ["O", 0.1156, 0.2835, 0.6062], ["O", 0.3276, 0.0162, 0.6464], ["O", 0.6088, 0.0364, 0.753], ["Si", 0.3781, 0.1639, 0.72], ["Sr", 0.6002, 0.8972, 0.9359], ["O", 0.1594, 0.3168, 0.9636], ["O", 0.741, 0.3693, 0.6055], ["O", 0.8075, 0.4812, 0.9188], ["Sr", 0.9194, 0.0171, 0.7867], ["O", 0.4373, 0.8783, 0.8387], ["Sr", 0.4428, 0.1216, 0.9284], ["Si", 0.27, 0.1824, 0.7609], ["Si", 0.8968, 0.579, 0.8919], ["O", 0.7995, 0.2049, 0.6739], ["O", 0.1251, 0.831, 0.9618], ["O", 0.8729, 0.6463, 0.6033], ["Si", 0.89, 0.1259, 0.6769], ["O", 0.5632, 0.457, 0.9291], ["Sr", 0.362, 0.0152, 0.8034], ["O", 0.8311, 0.4866, 0.8648], ["O", 0.8503, 0.2043, 0.7767], ["O", 0.3578, 0.4186, 0.6479], ["Sr", 0.9906, 0.8679, 0.9279], ["Sr", 0.6594, 0.1442, 0.6321], ["O", 0.9306, 0.5338, 0.6465], ["Si", 0.3447, 0.7299, 0.823], ["Sr", 0.7106, 0.4096, 0.8179], ["Sr", 0.0966, 0.3899, 0.7249], ["O", 0.5362, 0.2117, 0.7112], ["O", 0.2572, 0.1, 0.6979], ["Si", 0.5903, 0.6564, 0.8192], ["O", 0.471, 0.0252, 0.6011], ["Si", 0.2203, 0.09, 0.8721], ["O", 0.7838, 0.1139, 0.963], ["O", 0.0189, 0.5072, 0.6013], ["Si", 0.5291, 0.788, 0.6258], ["Sr", 0.6264, 0.9086, 0.869], ["O", 0.678, 0.9594, 0.7984], ["Si", 0.7051, 0.4831, 0.9431], ["Sr", 0.2866, 0.3528, 0.8239], ["Sr", 0.153, 0.7962, 0.6687], ["Sr", 0.2847, 0.8394, 0.8757], ["Sr", 0.0165, 0.425, 0.8548], ["O", 0.9206, 0.7956, 0.7977], ["O", 0.1084, 0.1317, 0.7555], ["O", 0.3141, 0.0649, 0.7491], ["Sr", 0.01, 0.9765, 0.7141], ["O", 0.4532, 0.9678, 0.9619], ["O", 0.6346, 0.5131, 0.6601], ["O", 0.2923, 0.176, 0.9616], ["O", 0.329, 0.2537, 0.868], ["Sr", 0.6971, 0.3187, 0.7498], ["O", 0.1929, 0.8568, 0.6041], ["Si", 0.8872, 0.5137, 0.6152], ["O", 0.3801, 0.6907, 0.6085], ["O", 0.03, 0.5028, 0.9621], ["Sr", 0.5713, 0.9978, 0.6998], ["O", 0.9943, 0.2696, 0.8923], ["O", 0.6943, 0.7613, 0.8423], ["O", 0.1096, 0.417, 0.775], ["O", 0.8406, 0.1542, 0.6019], ["O", 0.4857, 0.7436, 0.7116], ["O", 0.7855, 0.6292, 0.9608], ["O", 0.9073, 0.4467, 0.7271], ["O", 0.6164, 0.1767, 0.7972], ["Sr", 0.6757, 0.717, 0.6954], ["Sr", 0.3691, 0.4954, 0.9297], ["Si", 0.9696, 0.1397, 0.6136], ["O", 0.5483, 0.5008, 0.8298], ["Sr", 0.21, 0.7054, 0.9407], ["O", 0.0247, 0.2494, 0.8186], ["O", 0.3752, 0.2969, 0.7376], ["O", 0.0386, 0.2044, 0.692], ["O", 0.2537, 0.6373, 0.7379], ["O", 0.8665, 0.7085, 0.8905], ["Sr", 0.8915, 0.3101, 0.9346], ["Si", 0.6799, 0.0862, 0.7826], ["Si", 0.7995, 0.7002, 0.7753], ["O", 0.6607, 0.8452, 0.6044], ["O", 0.1135, 0.1598, 0.9215], ["O", 0.9449, 0.1086, 0.6457], ["O", 0.3219, 0.8489, 0.703], ["O", 0.979, 0.0051, 0.6027], ["O", 0.6742, 0.3452, 0.9613], ["Si", 0.3245, 0.0052, 0.6143], ["O", 0.2084, 0.9871, 0.8468], ["O", 0.2307, 0.0101, 0.8993], ["Sr", 0.2319, 0.1765, 0.6542], ["O", 0.8418, 0.9959, 0.9055], ["Sr", 0.8374, 0.7945, 0.635], ["Sr", 0.1891, 0.4997, 0.6394], ["Sr", 0.0625, 0.6114, 0.7665], ["O", 0.2274, 0.6243, 0.8439], ["O", 0.9412, 0.8076, 0.6776], ["O", 0.5064, 0.6869, 0.901], ["O", 0.7803, 0.5452, 0.7744]]}, "definitions": "The barrier for holes is the channel's valence edge less the insulator's, and that for electrons is the insulator's conduction edge less the channel's. By our own rule, the glass's valence edge passes over one filled level for every 20 anions, which in oxides usually puts it 0.2 to 0.7 eV under the highest, and with nitrogen can put it further. Its conduction edge passes over up to as many empty levels that are spread over fewer than ten atoms.", "run_times": ["r²SCAN and HSE06 on the channel's crystal (4 atoms): 11 s on 16 vCPUs (Intel Xeon).", "melt, quench and vibrations of the glass with PET-MAD, 6 runs (108 atoms): 1,565 to 3,192 s each on 4 vCPUs (AMD EPYC).", "r²SCAN relaxation of the glass in the DFT code, 6 runs (108 atoms): 127 to 496 s each on 16 vCPUs (AMD EPYC, Intel Xeon).", "levels of the glass in the DFT code, once with HSE06 and twice with dielectric-dependent PBE0, 6 runs (108 atoms): 203 to 370 s each on 16 vCPUs (AMD EPYC, Intel Xeon).", "melt and quench of the insulator on the channel with PET-MAD, 10 runs (290 atoms): 1,551 to 13,207 s each on 16 vCPUs (AMD EPYC).", "r²SCAN relaxation of the stack in the DFT code, 10 runs (380 atoms): 434 to 940 s each on 16 vCPUs (AMD EPYC, Intel Xeon)."]}